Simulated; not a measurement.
{"formula": "C30H15IN9", "space_group": "P1", "property": "relaxed structure and formation energy", "method": {"name": "r²SCAN+rVV10", "program": "dft", "known_error": "On molecular and organic crystals with hydrogen in our tests, none with a Hubbard U, it put 14 formation energies 0.1 eV per atom below their measured enthalpies, and made volumes 5% too small, on average. Its competing phases and elements may have used any of our builds. Put on one zero, their energies agreed within 0.13 meV per atom in nine of ten, but about one magnetic run in fifty ended in another state."}, "notes": ["The values with spin–orbit coupling rest on a further run, with no atom moved and the spins started along c. All the others leave it out.", "The formation energy leaves out zero-point energy, which matters with so much hydrogen.", "The cohesive energy is relative to free atoms, and not to free molecules.", "An organic compound can lie far above the hull and still keep, since its bonds change only over high barriers.", "The groups are judged by their atoms' distances, and leave out bonds to metals.", "A label such as C1 counts that element's sites, in the structure's order.", "The formation energy is relative to graphite, H₂ molecules, N₂ molecules and solid I₂.", "Our list of phases has no other structure of this formula, so none was compared.", "Its gap is called direct or indirect in the zone of the magnetic cell, which is twice as large as the crystal's primitive cell and folds its bands.", "r²SCAN+rVV10 can choose the wrong magnetic order, or give one to a crystal that really has none."], "caution": "Some of these results are doubtful; see the notes after them.", "structure": {"cell": {"a": 6.92, "b": 7.53, "c": 13.548, "alpha": 77.39, "beta": 82.79, "gamma": 70.24}, "sites": [["C", "1a", 0, 0, 0], ["C", "1a", 0.003, 0.8098, 0.0062], ["C", "1a", 0.0369, 0.0492, 0.089], ["C", "1a", 0.0629, 0.9535, 0.4282], ["C", "1a", 0.1198, 0.633, 0.3482], ["C", "1a", 0.2432, 0.8019, 0.4429], ["C", "1a", 0.2741, 0.639, 0.4027], ["C", "1a", 0.3314, 0.1868, 0.6143], ["C", "1a", 0.3582, 0.4221, 0.6999], ["C", "1a", 0.3673, 0.2306, 0.705], ["C", "1a", 0.4072, 0.0916, 0.7944], ["C", "1a", 0.4102, 0.9009, 0.7954], ["C", "1a", 0.4429, 0.1361, 0.8861], ["C", "1a", 0.448, 0.7644, 0.8813], ["C", "1a", 0.4789, -0.0001, 0.9723], ["C", "1a", 0.4834, 0.8091, 0.9729], ["C", "1a", 0.5249, 0.6684, 0.062], ["C", "1a", 0.5446, 0.4753, 0.0646], ["C", "1a", 0.5524, 0.7148, 0.1533], ["C", "1a", 0.724, 0.1052, 0.3604], ["C", "1a", 0.7818, 0.4923, 0.551], ["C", "1a", 0.8149, 0.7365, 0.6291], ["C", "1a", 0.8293, 0.5431, 0.6369], ["C", "1a", 0.8786, 0.4067, 0.7272], ["C", "1a", 0.8841, 0.2143, 0.7318], ["C", "1a", 0.9184, 0.4577, 0.8161], ["C", "1a", 0.9236, 0.0829, 0.8196], ["C", "1a", 0.94, 0.7867, 0.3365], ["C", "1a", 0.9583, 0.3264, 0.9038], ["C", "1a", 0.9606, 0.1344, 0.909], ["H", "1a", 0.0317, 0.0843, 0.4567], ["H", "1a", 0.3591, 0.8133, 0.4855], ["H", "1a", 0.381, 0.8638, 0.7271], ["H", "1a", 0.4175, 0.5218, 0.413], ["H", "1a", 0.4413, 0.28, 0.8876], ["H", "1a", 0.4479, 0.6208, 0.8803], ["H", "1a", 0.5048, 0.0381, 0.0409], ["H", "1a", 0.633, 0.112, 0.432], ["H", "1a", 0.6397, 0.0836, 0.304], ["H", "1a", 0.7631, 0.2368, 0.3343], ["H", "1a", 0.8131, 0.7898, 0.296], ["H", "1a", 0.8563, 0.1712, 0.6651], ["H", "1a", 0.9178, 0.6028, 0.8136], ["H", "1a", 0.9268, 0.9372, 0.8216], ["H", "1a", 0.9879, 0.3688, 0.9704], ["N", "1a", 0.0064, 0.6536, 0.0091], ["N", "1a", 0.0697, 0.0901, 0.1615], ["N", "1a", 0.2993, 0.1515, 0.54], ["N", "1a", 0.348, 0.5811, 0.6939], ["N", "1a", 0.5635, 0.3152, 0.0675], ["N", "1a", 0.5729, 0.7569, 0.2278], ["N", "1a", 0.7412, 0.4471, 0.4816], ["N", "1a", 0.8006, 0.8968, 0.6221], ["N", "1a", 0.9156, 0.9424, 0.3759], ["I", "1a", 0.1516, 0.4065, 0.2758]], "relaxed_in": "r²SCAN+rVV10", "before_relaxation": {"source": "a measured one from the Crystallography Open Database", "space_group": "P1", "cell": {"a": 7.168, "b": 7.629, "c": 13.68, "alpha": 78.42, "beta": 83.44, "gamma": 69.68}, "sites": [["C", "1a", 0, 0, 0], ["C", "1a", 0.0029, 0.8109, 0.0053], ["C", "1a", 0.0378, 0.0445, 0.0909], ["C", "1a", 0.0659, 0.9344, 0.4314], ["C", "1a", 0.1197, 0.6241, 0.3483], ["C", "1a", 0.2407, 0.7904, 0.4414], ["C", "1a", 0.2736, 0.6287, 0.4011], ["C", "1a", 0.3276, 0.172, 0.6203], ["C", "1a", 0.352, 0.4112, 0.705], ["C", "1a", 0.3584, 0.2196, 0.7108], ["C", "1a", 0.398, 0.0871, 0.7985], ["C", "1a", 0.4027, 0.8971, 0.8006], ["C", "1a", 0.4329, 0.1348, 0.8899], ["C", "1a", 0.4435, 0.7645, 0.8861], ["C", "1a", 0.4711, 0.0049, 0.9733], ["C", "1a", 0.4784, 0.8128, 0.9764], ["C", "1a", 0.5202, 0.6789, 0.0626], ["C", "1a", 0.5404, 0.485, 0.0662], ["C", "1a", 0.5541, 0.7253, 0.1554], ["C", "1a", 0.7295, 0.0894, 0.3645], ["C", "1a", 0.7783, 0.4893, 0.5589], ["C", "1a", 0.8172, 0.7286, 0.6391], ["C", "1a", 0.8283, 0.5364, 0.6444], ["C", "1a", 0.8757, 0.4033, 0.7331], ["C", "1a", 0.881, 0.2127, 0.7366], ["C", "1a", 0.9176, 0.4511, 0.8219], ["C", "1a", 0.9219, 0.0824, 0.8226], ["C", "1a", 0.9445, 0.7744, 0.3397], ["C", "1a", 0.9564, 0.322, 0.9071], ["C", "1a", 0.9604, 0.1316, 0.912], ["H", "1a", 0.0457, 0.0406, 0.4602], ["H", "1a", 0.3406, 0.7996, 0.4757], ["H", "1a", 0.3777, 0.8633, 0.7431], ["H", "1a", 0.3928, 0.5277, 0.4088], ["H", "1a", 0.4289, 0.2576, 0.8909], ["H", "1a", 0.4485, 0.6413, 0.8854], ["H", "1a", 0.4937, 0.0397, 0.0311], ["H", "1a", 0.6195, 0.0475, 0.3915], ["H", "1a", 0.7154, 0.1367, 0.2942], ["H", "1a", 0.7315, 0.1886, 0.3975], ["H", "1a", 0.8418, 0.7705, 0.3053], ["H", "1a", 0.8563, 0.1771, 0.6795], ["H", "1a", 0.9182, 0.5731, 0.8212], ["H", "1a", 0.9247, 0.9594, 0.8231], ["H", "1a", 0.9811, 0.358, 0.964], ["N", "1a", 0.0068, 0.6564, 0.0084], ["N", "1a", 0.0666, 0.0824, 0.163], ["N", "1a", 0.3012, 0.1324, 0.5476], ["N", "1a", 0.3461, 0.5636, 0.6995], ["N", "1a", 0.5529, 0.3338, 0.0699], ["N", "1a", 0.5744, 0.766, 0.2268], ["N", "1a", 0.7311, 0.4541, 0.4892], ["N", "1a", 0.8076, 0.8832, 0.6304], ["N", "1a", 0.9209, 0.9258, 0.3805], ["I", "1a", 0.1467, 0.3945, 0.2763]]}}, "values": {"formation_energy_eV_per_atom": 0.219, "energy_above_hull_meV_per_atom": 381, "cohesive_energy_eV_per_atom": 5.43, "band_gap_eV": 0.28, "gap_is_direct": false, "least_direct_gap_eV": 0.29, "density_g_per_cm3": 1.61, "volume_Å3_per_atom": 11.77, "magnetic_order": "antiferromagnetic", "kind_of_order_is_decided_in_this_method": true, "net_moment_μB_per_formula_unit": 0.0, "formation_energy_with_spin_orbit_eV_per_atom": 0.219, "band_gap_with_spin_orbit_eV": 0.27, "covalent_groups_of_non_metals_per_formula_unit": {"C12H4N4": 2, "C6H7IN": 1}, "dimensions_of_bonding": 0, "is_polar": true, "nearest_neighbours_Å": {"C–H": 1.08, "C–N": 1.16, "C–C": 1.36, "C–I": 2.08}, "neighbours": {"C1, C10, C11, C16, C17, C23, C24 and C30": "3 C at 1.40 to 1.43 Å", "C2, C3, C8, C9, C18, C19, C21 and C22": "1 N at 1.16 Å and 1 C at 1.41 Å (N–C–C 178 to 179°)", "C4 and C28": "1 H at 1.08 Å, 1 N at 1.34 to 1.35 Å and 1 C at 1.38 Å (N–C–C 120°)", "C5": "2 C at 1.38 and 1.39 Å (120° apart) and 1 I at 2.08 Å", "C6, C7, C12, C13, C14, C15, C25, C26, C27 and C29": "1 H at 1.08 Å and 2 C at 1.36 to 1.43 Å (C–C–C 119 to 121°)", "C20": "3 H at 1.09 Å and 1 N at 1.47 Å", "H1, H2, H3, H4, H5, H6, H7, H8, H9, H10, H11, H12, H13, H14 and H15": "1 C at 1.08 to 1.09 Å", "N1, N2, N3, N4, N5, N6, N7 and N8": "1 C at 1.16 Å", "N9": "3 C (1 at 1.34, 1 at 1.35 and 1 at 1.47 Å)", "I": "1 C at 2.08 Å"}, "lowest_mixture_of_other_formulas": [{"formula": "C", "share_of_atoms": 0.486}, {"formula": "C3H6N6", "space_group": "P2_1/c", "share_of_atoms": 0.295, "formation_energy_eV_per_atom": -0.23}, {"formula": "NH3", "space_group": "P2_13", "share_of_atoms": 0.109, "formation_energy_eV_per_atom": -0.365, "structure_is_from": "the Materials Project"}, {"formula": "NH4I", "space_group": "P4/nmm", "share_of_atoms": 0.109, "formation_energy_eV_per_atom": -0.499, "structure_is_from": "the Materials Project"}], "energy_above_that_mixture_meV_per_atom": 381}, "measured": ["Measured at an unlisted temperature: a = 7.168 Å, b = 7.629 Å, c = 13.680 Å, α = 78.42°, β = 83.44° and γ = 69.68° (IUCrJ, 2022; COD 1567023). The relaxed volume is 5.7% smaller. In the measured cell, the relaxed fractional coordinates put every atom but H within 0.17 Å of its measured place, and every H within 0.86 Å. A measured place of H is often rough, above all where it was found with X-rays, which hardly see H and put it too near the atom that it is bonded to. One C atom's nearest N in the measured crystal lies at 1.12 Å, and in the relaxed one those two lie 1.16 Å apart. Either the calculation or the measurement may be at fault, since published coordinates are often much less sure than the cell.", "Measured: volume 12.37 Å³/atom (298 K, diffraction).", "Measured: volume 12.48 Å³/atom (293 K, diffraction)."], "notes_on_the_results": {"notes": ["DFT reaches this structure both by itself and after a learned potential has taken the relaxation's first steps. No distortion of lower symmetry was looked for, except any that an order of spins or orbitals brings, so the crystal may be unstable against one.", "The hull is built from a list of measured and predicted phases of these elements, in the same method. Most of those were relaxed by a learned potential and then loosely by DFT, which in a few left the potential's cell as it was. Unlike the crystal, the competing phases and elements weren't searched for opposed orders of spins that no one atom holds, which could lower some of them.", "Its volume ends 6% smaller than in the measured structure from which it began. The calculation leaves out thermal and zero-point expansion.", "The strongest bonds, judged by their lengths, form separate C₁₂H₄N₄ and C₆H₇NI groups, and the shortest contact between those is H–N at 2.11 Å. Between atoms other than H it is C–N at 3.04 Å.", "Each spin is spread over several atoms or lies between them. The spin density's absolute value adds up to 1.40 μB per formula unit, and the moments within atomic spheres, without their signs, to 0.47. The state that counts as parallel spins has a net moment of 1.00 μB per formula unit, though part of that state's own spin density is opposed, so that its absolute value adds up to 1.52.", "Spin–orbit coupling changes the gap by at most a third, and on average narrows the direct gaps by under a third of the least one, so the bands are taken not to be inverted by it. Its band edges weren't searched for again with spin–orbit coupling, so its gap with that may be too wide.", "In r²SCAN+rVV10, a gap as narrow as this crystal's is often half the real one, or less.", "Another opposed order of its spins, which wasn't relaxed, may lie as low, and would have somewhat different moments and bands."]}, "run_times": {"relaxation_and_ground_state": ["The learned potential PET-MAD, first guess at the structure, which DFT may not use (55 atoms): 47 s on 4 vCPUs (Intel Xeon).", "r²SCAN+rVV10 single point, 5 runs (55 atoms): from 11 s (24 k-points, light settings) to 31 s (18 k-points, spin-polarised) on 16 vCPUs, summing to 2.0 min.", "r²SCAN+rVV10 relaxation, 7 runs (55 atoms): from 46 s (80 k-points, 2 steps) to 3.7 min (32 k-points, spin-polarised, 19 steps) on 16 vCPUs (AMD EPYC), summing to 12 min.", "r²SCAN+rVV10 single point, 10 runs (110 atoms, spin-polarised): from 38 s (9 k-points, light settings) to 6.1 min (40 k-points) on 16 vCPUs (Intel Xeon), summing to 30 min.", "r²SCAN+rVV10 single point, 17 runs (spin-polarised, light settings): from 46 s to 4.6 min (both of those: 110 atoms, 6 k-points) on 4 vCPUs (Intel Xeon), summing to 42 min.", "r²SCAN+rVV10 relaxation (110 atoms, 36 k-points, spin-polarised, 13 steps): 25 min on 16 vCPUs (Intel Xeon).", "r²SCAN+rVV10 single point with band energies, 3 runs (110 atoms, spin-polarised): from 76 s (12 k-points, bands at 11 k-points) to 15 min (36 k-points, bands at 92 k-points) on 16 vCPUs (Intel Xeon), summing to 26 min.", "r²SCAN+rVV10+SOC single point with band energies (110 atoms, 12 k-points, bands at 11 k-points): 72 min on 16 vCPUs (Intel Xeon).", "Together these used 47 vCPU-hours."]}}